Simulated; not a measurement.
{"formula": "SiC", "space_group": "P6_3mc", "property": "point defect", "of": {"defect": "Mo on Si's site", "site": ["Si", "2a", 0, 0, 0]}, "method": {"name": "r²SCAN supercell at one k-point, searched from several starting structures in PBEsol, corrected for its size, and set against HSE06's band edges, with the energies of the states that are stable or nearly so from a larger supercell of 184 atoms", "program": "VASP 6.6.1, with our DFT code for the band edges and the permittivity, and pydefect 0.10.1 for the correction", "known_error": "This sort of defect wasn't checked systematically, but donors' levels deeper than 0.1 eV were 0.4 eV from measured ones on average, and anion vacancies' 0.6 eV; formation energies were 0.5 eV off for Schottky and Frenkel pairs, nearly all in halides, and a like calculation of neutral oxygen vacancies was 0.8 eV off; those tests had no larger supercell."}, "notes": ["Where Mo has a partly filled d or f shell, its levels are less sure, since r²SCAN misplaces such a shell.", "The remaining notes are on the crystal's structure and ground state.", "A crystal with this formula and space group has been made, but this one began from another, predicted structure, and needn't have the same arrangement of atoms.", "The gap in r²SCAN is typically 20 to 30% too narrow, by our tests."], "caution": "Some of these results are doubtful; see the notes after them.", "values": {"host_band_gap_eV": 3.14, "stable_charges": [2, 1, 0], "transition_levels": [{"charges": "+2/+1", "above_valence_band_eV": 0.81, "below_conduction_band_eV": 2.33}, {"charges": "+1/0", "above_valence_band_eV": 1.37, "below_conduction_band_eV": 1.77}], "formation_energy_with_fermi_level_at_valence_band_top_eV": {"+2": 1.38, "+1": 2.19, "0": 3.56, "-1": 6.84, "-2": 10.57}, "formation_energy_with_fermi_level_in_mid_gap_eV": 3.56, "growth_for_these_energies": {"favours_the_defect": "most", "chemical_potentials_from_elements_at_0_K_eV": {"Mo": -0.29, "Si": -0.57}, "in_equilibrium_with": ["solid MoC from the Materials Project"]}, "unpaired_electrons": {"+2": 0, "+1": 1, "0": 2}, "capture_of_a_carrier": {"charge_before": 1, "captures": "electron", "zero_phonon_line_eV": 1.77, "relaxation_energy_eV": 0.3, "mean_phonon_energy_meV": 93, "huang_rhys_factor": 3.2, "classical_barrier_to_nonradiative_capture_eV": 1.8, "emission_peak_if_radiative_eV": 1.47, "emission_width_at_300_K_eV": 0.4}}, "structure": {"cell": {"a": 3.078, "c": 10.076}, "sites": [["Si", "2a", 0, 0, 0], ["Si", "2b", "1/3", "2/3", 0.2501], ["C", "2a", 0, 0, 0.1874], ["C", "2b", "1/3", "2/3", 0.4381]], "relaxed_in": "r²SCAN", "starting_structure": "a calculated one from the Alexandria database"}, "ground_state": {"method": "r²SCAN", "program": "our DFT code", "energy_above_hull_meV_per_atom": 0, "magnetic_order": "none"}, "notes_on_the_results": {"notes": ["Charges from +2 to −4 were calculated, in a supercell of 96 atoms whose images lie 10.1 Å apart. There, at one mean-value k-point, away from Γ, VASP relaxed 55 defect structures with PBEsol, and then, with r²SCAN, the best at each charge that the defect held. A relaxation stops, often at its first step in the second functional, once it is predicted to gain under 4 meV more in the first or 8 meV in the second, and that gain is counted. One that runs out of steps may have up to 50 meV left. The size correction (after Kumagai and Oba) uses a static permittivity of 9.8 to 10.4 by axis. Each of two sites of Si had its own search through the charges. The numbers here are for the site Si1, on which the defect costs least in r²SCAN, to within 0.05 eV, at a charge of 0.", "Aligned by the mean electrostatic potential, HSE06's valence-band top lies 0.49 eV below r²SCAN's, and its conduction-band bottom 0.04 eV above r²SCAN's, whose gap is 2.61 eV with the supercell's settings. Unless it is said below, a deep level stays put while those edges move, so its depth changes by that edge's shift.", "With r²SCAN, VASP also relaxed the states that are stable or nearly so in a larger supercell, of 184 atoms whose images lie 13.0 Å apart, and corrected them likewise. That changed their energies by −0.07 eV at +2, −0.05 eV at +1, −0.05 eV at 0 and −0.07 eV at −1. The results include those changes, while the structures, the relaxation that follows a capture and any other state's energy are the first cell's. Counting from the valence-band top, the first cell alone gave (+2/+1) at 0.79 eV; (+1/0) at 1.37 eV.", "No negative state was found to be stable in the gap (though the crossing (0/−1) lies only 0.13 eV inside the conduction band).", "At a charge of +2, it has 4 C at 1.95 Å, where Si had 4 C at 1.88 Å. At a charge of +1, with one unpaired electron and 84% of the atoms' spin on one Mo, it has 4 C at 1.99 to 2.02 Å, where Si had 4 C at 1.88 Å. At a charge of 0, with two unpaired electrons and 86% of the atoms' spin on one Mo, it has 4 C at 2.04 to 2.08 Å, where Si had 4 C at 1.88 Å.", "At a charge of +1 the defect can capture an electron from the conduction-band bottom, which frees 1.77 eV. The atoms then move, by 0.7 amu^½ Å in mass-weighted distance, and give 0.30 eV to phonons, so the emission peaks at 1.47 eV. Of that relaxation, 0.10 eV is the correction for the cell's size, mostly for the ions' polarisation beyond it. The motion and its forces are only those within the cell. By the forces that set off that motion, the phonons' mean energy is 93 meV, and so the Huang–Rhys factor is 3.2. That makes the band 0.39 eV wide at half its height in the cold, and 0.40 eV at 300 K. The two states' parabolas cross 1.8 eV up, which is the classical barrier to capture without light. Any error in HSE06's gap passes into these energies. Stiff modes rule the phonons' mean energy, so the Huang–Rhys factor is a lower bound. In our tests in GaN, this method's emission peaks were 0.15 to 0.9 eV too low.", "The levels on the other site are only for information, and are from r²SCAN's energies in the first supercell, counted from HSE06's valence-band top. On Si2 it costs 0.05 eV more in mid-gap, and has (+2/+1) at 0.83 eV; (+1/0) at 1.37 eV.", "With the Fermi level at the valence-band top, the formation energy is 14.69 eV at a charge of −3 and 19.32 eV at −4. By these runs those charges are never stable, and in a larger cell the defect may not keep them.", "Each charge's spin was chosen in PBEsol, at a k-point that splits degenerate levels, so a higher one may be the true one. Only the nearest neighbours are listed, so longer bonds may be left out. An element's sites are numbered in the order in which the structure lists them. HSE06 often makes so wide a gap too narrow, by a few tenths of an eV or, in the widest, by over 2 eV, so levels may lie further from one edge or both than is given, and one just inside the true gap may be missed. The edges' error also passes into the formation energies of charged states, and of those with a shallow or localised carrier.", "The remaining notes are on the crystal's structure and ground state.", "Another structure of this formula is level with the crystal within the error of its estimate. The estimate rests on a stored DFT result in VASP's r²SCAN, shifted by a fit to the scale of our DFT code's r²SCAN. Only the shift depends on a structure that a learned potential relaxed."]}, "run_times": {"this_property": ["Our DFT code, r²SCAN single point (8 atoms, 192 k-points): 10 s on 4 vCPUs (Intel Xeon).", "Our DFT code, HSE06 single point with band energies (8 atoms, 192 k-points, bands at 2 k-points): 10 s on 16 vCPUs (Intel Xeon).", "Our DFT code, r²SCAN single point with band energies (8 atoms, 300 k-points, bands at 4 k-points): 7 s on 4 vCPUs (Intel Xeon).", "Our DFT code, r²SCAN DFPT Γ-point phonons, permittivity and Born charges with their ground state (8 atoms, 192 k-points, 192-point k-mesh for the density and further k-points of its own for the field's response): 13 s on 16 vCPUs (Intel Xeon).", "pydefect, finite-size charge corrections, 59 runs: 1 to 3 s each on 4 vCPUs (AMD EPYC), summing to 2.1 min.", "Its runs, timed or not, include those on the perfect crystal, and any on an element, but not those behind its hull of competing phases."]}}